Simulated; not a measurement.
{"material": "amorphous SiO₂/largely crystalline HfO₂ with an oxide layer of 75% U and 25% Al", "family": "dipole layers between amorphous silica and largely crystalline hafnia", "design": {"dopant": "U", "codopant": "Al", "share": 25}, "added_cations_1e14_per_cm2": {"Al": 1.81, "U": 5.44}, "method": "Learned potentials made this structure. NEP89 quenched the two films, and PET-MAD relaxed them, and then, with every mass set to 25 u, melted the middle of the stack at 5000 K, held it at 3200 K for 4.5 ps, cooled it to 1400 K in 9 ps and then to 100 K, and relaxed it. r²SCAN at 500 eV (PAW, Γ point, dipole correction) then relaxed it for up to 12 steps, towards 0.12 eV/Å. Atoms tagged 0 stayed where the potentials put them, and those tagged 2 moved as one body. The undoped stacks' and crystalline oxides' values were calculated beforehand in the DFT code, with the same PAW files. A threshold shift is the vacuum step of a blank, which is the same stack with a layer of HfO₂, less this stack's.", "check_against_measurements": "This method missed its check: for six elements, differences between mean shifts were 0.32 V off, where 0.25 was allowed and predicting no change gives 0.44. That supports a large change's direction, and not its size. The other quantities are unchecked. Measured with Al alone, in other stacks: +40 mV for each 10¹⁴/cm² (Suarez-Segovia et al., IEEE Electron Device Letters), and +0.12 V for 0.56 nm of its oxide (Zheng et al., IEEE Transactions on Electron Devices, 2022). No measured shift was compared for U.", "limits": "There is no silicon channel, gate metal or fixed charge, and the layer was put at the interface by hand. The potentials have no explicit long-range electrostatics. PET-MAD's energies favour large dipoles more than r²SCAN's do, so it probably exaggerates differences between layers. The slab's free faces can set its gap. The melt's height is fixed by an assumed volume for each oxide, which the added thickness mostly repeats.", "note": "This is one small glass. Its step scatters from glass to glass by 0.6 to 1.2 V, depending on the layer, so only the mean of many is a prediction. A state's shares are as the DFT code divides it among the atoms, and another division would give other shares.", "zero_of_the_shifts": "The blank only adds HfO₂ to HfO₂, which should shift nothing, yet its vacuum step lies 0.26 ± 0.05 V from that of the stack with no layer, for an unknown cause. So the zero of these shifts is unsure by about that much, and those from the blank were mostly more negative than the measured ones. This layer's mean shift is negative from the blank and positive from the stack with no layer, so the calculation doesn't show which way it moves a threshold.", "threshold_shift_of_all_cells_V": {"mean": -0.113, "standard_error": 0.063, "cells": 118, "mean_from_the_stack_with_no_layer": 0.161}, "r2SCAN": {"vacuum_step_hafnia_less_silica_eV": -0.783, "slab_gap_eV": 0.991, "highest_filled_state_shares": {"Si": 0.05, "O": 0.94, "Hf": 0.0, "U": 0.01, "Al": 0.0}, "lowest_empty_state_shares": {"Si": 0.0, "O": 0.1, "Hf": 0.0, "U": 0.9, "Al": 0.0}, "threshold_shift_V": 0.386, "largest_force_left_eV_per_angstrom": 0.179, "dopants": {"Al": {"effective_coordination_number": 4.82, "oxygen_bond_angstrom": 1.865, "share_of_its_oxygens_on_Si": 0.0, "share_of_its_oxygens_on_Hf": 0.56}, "U": {"effective_coordination_number": 4.36, "oxygen_bond_angstrom": 2.008, "share_of_its_oxygens_on_Si": 0.27, "share_of_its_oxygens_on_Hf": 0.42}}, "Si_O_Si_bridges": 42, "oxygens_on_one_Si": 13, "O_O_bonds": 0}, "structure_from_the_learned_potentials": {"cell_angstrom": [10.5, 10.5, 31.0], "elements": "Si O O Si Si Si Si O O Si Si O Si O O O O O O Si O O Si O O O O Si O Si O Si O O O O O O Si O O O Si O Si O Si Si O Si O Si Si O O Si O O O O O O O Si O Si O O O O O O O O O O Hf O O O O O O Hf Hf O Hf Hf Hf Hf O Hf O O Hf Hf Hf O O O O O O Hf Hf O O O O O O O Hf O O Hf O O O O O Hf O Hf O O O O O O O Hf O Hf O Hf Hf O O O Hf O Hf Hf O O O O U O Al O O O O O O O O O O O U O Al U U O O U U O O", "tags": "11100111110010101000110110011010100010101011100001110010100110110111010111121121121111111211121121112122112111212211122121112212122112112111221111111111111111111111111111111", "positions_angstrom": [[1.158, 9.543, 12.665], [3.78, 2.788, 11.034], [2.254, 9.434, 11.49], [3.596, 3.694, 6.606], [5.059, 10.08, 8.426], [7.03, 7.068, 15.736], [3.581, 6.184, 10.919], [10.212, 10.009, 12.153], [4.963, 4.285, 15.774], [9.199, 9.862, 10.895], [6.963, 6.134, 8.194], [6.933, 4.547, 8.484], [8.731, 4.548, 11.787], [4.485, 0.013, 5.216], [9.344, 9.646, 15.66], [4.47, 0.942, 7.73], [5.384, 3.731, 13.004], [0.477, 1.61, 7.873], [4.698, 9.013, 7.278], [1.615, 8.083, 7.065], [8.141, 6.035, 11.628], [10.305, 5.852, 9.314], [4.222, 6.594, 6.559], [0.644, 1.252, 18.767], [8.086, 3.575, 10.695], [10.227, 4.294, 7.216], [6.672, 10.283, 8.593], [6.421, 10.064, 12.149], [4.863, 0.931, 19.524], [5.058, 1.201, 6.213], [5.556, 3.16, 17.846], [3.952, 9.093, 5.815], [9.964, 0.085, 9.675], [4.401, 7.62, 5.278], [2.312, 8.982, 5.856], [0.42, 6.954, 6.993], [7.79, 0.041, 11.265], [8.428, 6.353, 7.491], [4.44, 3.568, 9.729], [5.656, 6.439, 7.302], [9.025, 8.287, 10.513], [4.059, 3.789, 8.154], [3.794, 9.143, 11.061], [8.817, 6.572, 19.024], [7.254, 3.257, 9.376], [4.502, 2.638, 5.762], [7.608, 0.792, 7.694], [0.862, 3.185, 7.69], [8.03, 2.126, 8.565], [7.692, 7.434, 10.911], [1.278, 8.179, 16.658], [0.794, 4.899, 10.177], [9.959, 5.845, 7.732], [2.048, 3.235, 6.59], [6.795, 8.366, 11.843], [10.395, 0.1, 8.127], [6.907, 7.025, 9.535], [1.39, 3.783, 9.117], [3.802, 5.15, 5.958], [4.262, 10.028, 9.79], [3.73, 1.783, 13.483], [8.996, 0.065, 7.265], [10.372, 4.442, 11.458], [7.421, 5.865, 18.565], [0.916, 9.347, 7.866], [4.761, 2.339, 12.324], [5.802, 2.705, 9.729], [2.576, 4.339, 14.015], [6.688, 1.162, 6.378], [2.042, 5.7, 10.778], [2.917, 7.122, 7.474], [6.877, 6.171, 17.089], [3.253, 2.498, 16.268], [1.533, 3.477, 21.099], [9.445, 9.62, 21.056], [6.797, 0.223, 25.784], [1.316, 9.943, 17.622], [6.388, 8.555, 16.081], [8.727, 6.0, 24.144], [8.021, 4.995, 21.409], [10.179, 9.297, 18.679], [9.991, 3.959, 23.403], [8.514, 1.755, 18.264], [9.409, 0.559, 19.749], [10.271, 2.438, 17.298], [6.189, 6.196, 19.552], [2.01, 4.84, 19.488], [5.999, 5.131, 21.151], [0.307, 2.292, 22.454], [5.324, 5.8, 24.654], [9.276, 7.431, 21.989], [5.599, 2.294, 22.901], [0.981, 5.951, 15.745], [3.637, 9.391, 24.612], [5.877, 9.887, 21.05], [10.367, 5.891, 22.858], [7.663, 7.578, 23.438], [3.836, 10.126, 21.7], [7.021, 10.099, 13.761], [1.168, 8.449, 21.343], [6.709, 4.801, 25.628], [3.246, 10.31, 16.486], [0.429, 7.501, 23.908], [5.557, 9.842, 24.594], [2.92, 1.424, 20.136], [6.72, 8.384, 21.869], [7.471, 2.666, 23.694], [6.168, 6.074, 22.894], [3.886, 2.215, 21.772], [3.785, 4.991, 20.859], [2.049, 2.463, 23.529], [3.577, 7.53, 22.257], [2.801, 0.535, 23.356], [6.122, 7.87, 24.764], [3.936, 6.332, 12.485], [9.301, 4.275, 20.111], [1.821, 6.985, 19.375], [6.442, 0.255, 22.976], [4.683, 4.087, 23.63], [0.828, 3.338, 15.89], [3.57, 6.531, 25.156], [2.938, 4.074, 22.502], [6.211, 3.061, 20.949], [10.201, 7.733, 20.086], [8.605, 9.257, 24.055], [9.949, 0.791, 23.499], [0.185, 5.651, 20.766], [8.961, 2.387, 25.733], [7.779, 4.252, 18.766], [1.897, 5.626, 23.121], [4.517, 1.277, 24.18], [2.996, 8.285, 20.552], [9.461, 2.355, 20.849], [8.239, 0.916, 24.614], [2.952, 5.209, 17.645], [10.271, 9.241, 22.857], [8.363, 4.043, 24.829], [7.34, 0.373, 20.062], [1.468, 0.834, 21.56], [0.689, 2.646, 13.538], [2.52, 7.659, 23.912], [1.515, 9.59, 23.66], [10.494, 7.591, 15.13], [6.528, 2.12, 19.11], [0.246, 4.018, 18.579], [1.027, 8.274, 13.606], [4.788, 9.551, 12.243], [4.556, 5.126, 10.199], [4.381, 5.304, 14.174], [1.628, 0.221, 13.723], [3.964, 3.715, 17.399], [8.7, 4.483, 15.855], [3.547, 6.697, 15.29], [6.182, 0.328, 17.299], [8.741, 1.898, 15.694], [8.572, 7.263, 15.41], [6.379, 6.14, 14.563], [0.782, 0.863, 16.306], [10.23, 6.077, 13.612], [8.552, 3.942, 13.286], [3.701, 7.884, 17.567], [3.81, 7.666, 10.372], [2.323, 1.582, 14.92], [6.346, 1.956, 14.95], [2.435, 6.684, 16.696], [7.668, 0.016, 15.567], [4.717, 9.472, 17.658], [4.986, 8.692, 19.647], [2.666, 9.987, 19.147], [0.409, 4.41, 14.155], [7.299, 3.532, 15.184], [3.018, 3.042, 18.908], [5.875, 1.219, 12.092]]}, "structure_after_r2SCAN": {"cell_angstrom": [10.5, 10.5, 31.0], "elements": "Si O O Si Si Si Si O O Si Si O Si O O O O O O Si O O Si O O O O Si O Si O Si O O O O O O Si O O O Si O Si O Si Si O Si O Si Si O O Si O O O O O O O Si O Si O O O O O O O O O O Hf O O O O O O Hf Hf O Hf Hf Hf Hf O Hf O O Hf Hf Hf O O O O O O Hf Hf O O O O O O O Hf O O Hf O O O O O Hf O Hf O O O O O O O Hf O Hf O Hf Hf O O O Hf O Hf Hf O O O O U O Al O O O O O O O O O O O U O Al U U O O U U O O", "tags": "11100111110010101000110110011010100010101011100001110010100110110111010111121121121111111211121121112122112111212211122121112212122112112111221111111111111111111111111111111", "positions_angstrom": [[1.236, 9.459, 12.68], [3.799, 2.683, 11.003], [2.304, 9.328, 11.486], [3.596, 3.694, 6.606], [5.059, 10.08, 8.426], [7.12, 6.914, 15.859], [3.588, 6.11, 10.97], [10.296, 9.919, 12.157], [5.16, 4.051, 15.756], [9.269, 9.785, 10.908], [6.963, 6.134, 8.194], [6.933, 4.547, 8.484], [8.762, 4.482, 11.812], [4.485, 0.013, 5.216], [9.607, 9.656, 15.349], [4.47, 0.942, 7.73], [5.431, 3.65, 12.933], [0.477, 1.61, 7.873], [4.698, 9.013, 7.278], [1.615, 8.083, 7.065], [8.167, 5.972, 11.678], [10.291, 5.834, 9.322], [4.222, 6.594, 6.559], [0.944, 0.853, 18.891], [8.102, 3.549, 10.699], [10.227, 4.294, 7.216], [6.672, 10.283, 8.593], [6.483, 9.961, 12.16], [5.097, 0.477, 19.336], [5.058, 1.201, 6.213], [5.855, 2.824, 17.775], [3.952, 9.093, 5.815], [9.976, 0.046, 9.681], [4.401, 7.62, 5.278], [2.312, 8.982, 5.856], [0.42, 6.954, 6.993], [7.864, -0.057, 11.318], [8.428, 6.353, 7.491], [4.443, 3.519, 9.716], [5.656, 6.439, 7.302], [9.082, 8.208, 10.541], [4.059, 3.789, 8.154], [3.85, 9.075, 11.072], [9.038, 6.422, 19.032], [7.265, 3.26, 9.373], [4.502, 2.638, 5.762], [7.608, 0.792, 7.694], [0.862, 3.185, 7.69], [8.03, 2.126, 8.565], [7.744, 7.358, 10.925], [1.467, 7.982, 16.653], [0.79, 4.892, 10.177], [9.959, 5.845, 7.732], [2.048, 3.235, 6.59], [6.835, 8.275, 11.862], [10.395, 0.1, 8.127], [6.936, 6.988, 9.558], [1.39, 3.783, 9.117], [3.802, 5.15, 5.958], [4.271, 9.966, 9.793], [3.83, 1.706, 13.447], [8.996, 0.065, 7.265], [10.402, 4.426, 11.485], [7.7, 5.603, 18.628], [0.916, 9.347, 7.866], [4.82, 2.228, 12.256], [5.822, 2.686, 9.732], [2.586, 4.084, 14.179], [6.688, 1.162, 6.378], [2.039, 5.701, 10.77], [2.917, 7.122, 7.474], [7.065, 5.985, 17.193], [3.428, 2.197, 16.202], [1.978, 2.862, 21.096], [9.754, 9.155, 21.162], [7.183, -0.331, 25.835], [1.605, 9.694, 17.694], [6.38, 8.361, 16.213], [9.113, 5.445, 24.195], [8.366, 4.485, 21.432], [10.499, 8.936, 18.752], [10.377, 3.405, 23.454], [8.88, 1.598, 18.592], [9.687, 0.075, 19.853], [10.513, 2.065, 17.396], [6.482, 5.796, 19.673], [2.291, 4.378, 19.523], [6.337, 4.622, 21.188], [0.679, 1.743, 22.552], [5.711, 5.245, 24.704], [9.66, 6.903, 22.037], [5.97, 1.778, 22.962], [1.032, 5.798, 15.804], [4.023, 8.837, 24.663], [6.289, 9.342, 21.158], [10.74, 5.341, 22.896], [8.05, 7.023, 23.489], [4.248, 9.555, 21.744], [7.06, 9.926, 13.79], [1.498, 7.966, 21.399], [7.095, 4.247, 25.678], [3.618, 10.019, 16.757], [0.815, 6.946, 23.959], [5.943, 9.288, 24.644], [3.158, 1.064, 20.186], [7.091, 7.828, 21.907], [7.857, 2.112, 23.745], [6.534, 5.53, 22.942], [4.286, 1.653, 21.796], [4.139, 4.478, 20.924], [2.435, 1.908, 23.58], [3.915, 6.993, 22.271], [3.187, -0.02, 23.407], [6.509, 7.316, 24.815], [3.865, 6.163, 12.57], [9.546, 3.647, 20.137], [2.041, 6.543, 19.39], [6.828, -0.299, 23.027], [5.069, 3.532, 23.681], [0.843, 3.169, 15.933], [3.956, 5.977, 25.207], [3.321, 3.534, 22.546], [6.558, 2.536, 20.922], [10.52, 7.266, 20.11], [8.992, 8.703, 24.106], [10.336, 0.237, 23.55], [0.474, 5.05, 20.78], [9.348, 1.832, 25.784], [8.12, 4.012, 18.725], [2.284, 5.071, 23.172], [4.903, 0.723, 24.231], [3.287, 7.822, 20.636], [9.818, 1.814, 21.022], [8.625, 0.361, 24.665], [3.141, 4.839, 17.648], [10.653, 8.699, 22.929], [8.749, 3.488, 24.88], [7.604, -0.136, 20.008], [1.857, 0.296, 21.629], [0.672, 2.56, 13.557], [2.906, 7.104, 23.962], [1.902, 9.035, 23.711], [10.594, 7.57, 15.166], [6.784, 1.687, 19.03], [0.561, 3.588, 18.645], [1.105, 8.167, 13.612], [4.844, 9.479, 12.254], [4.557, 5.048, 10.258], [4.508, 5.116, 14.179], [1.754, 0.098, 13.73], [4.21, 3.355, 17.35], [8.804, 4.414, 15.814], [3.629, 6.392, 15.344], [6.796, 0.188, 17.263], [8.814, 1.75, 15.978], [8.639, 7.375, 15.597], [6.5, 6.027, 14.653], [1.076, 0.631, 16.383], [10.177, 6.047, 13.734], [8.604, 3.838, 13.312], [3.865, 7.545, 17.636], [3.918, 7.579, 10.45], [2.272, 1.732, 14.74], [6.556, 1.782, 14.85], [2.586, 6.411, 16.824], [7.781, -0.292, 15.603], [4.889, 9.177, 17.896], [5.332, 8.254, 19.647], [2.944, 9.557, 19.258], [0.393, 4.399, 14.298], [7.454, 3.308, 15.274], [3.327, 2.644, 18.875], [5.946, 1.122, 12.06]]}, "run_times": ["melt and quench of 2 cells with the learned potential PET-MAD, 64 runs (173 atoms): 2,999 to 6,741 s each on 4 vCPUs (AMD EPYC, Intel Xeon).", "r²SCAN relaxation, 126 runs (173 atoms): 633 to 6,068 s each on 16 vCPUs (AMD EPYC, Intel Xeon).", "HSE06 single point, 4 runs (173 atoms): 687 to 966 s each on 16 vCPUs (AMD EPYC, Intel Xeon)."]}